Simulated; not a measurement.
{"formula": "Ti3SiC2", "space_group": "P6_3/mmc", "property": "sound speeds, the Debye temperature, and rough estimates of the thermal conductivity", "method": {"name": "Christoffel's equation for sound, starting from the crystal as relaxed in MS2", "program": "VASP 6.6.1", "run_in": "MS2", "by_quantity": ["Debye temperature, longitudinal speed of sound, transverse speed of sound: MS2, from the elastic constants"], "in_general": "The elastic constants, from strained cells in the ground state's own method, give the speeds and the Debye temperature. Cahill's model gives the conductivity of a glass, and Slack's formula a rough one for the crystal, with no scattering calculated and the anharmonicity guessed from Poisson's ratio. In our test on 51 measured crystals, with r²SCAN's elastic constants, Slack's was typically off by a factor of 2.6, either way. The ground state's own program gives the stresses. Our own scripts fit the elastic constants to them, and apply the published formulas."}, "values": {"longitudinal_sound_speed_of_a_polycrystal_in_km/s": 9.4, "shear_sound_speed_of_a_polycrystal_in_km/s": 5.79, "Debye_mean_of_the_sound_speeds_in_km/s": 6.39, "highest_sound_speed_in_any_direction_in_km/s": 9.52, "lowest_sound_speed_in_any_direction_in_km/s": 5.55, "acoustic_impedance_of_a_polycrystal_in_MRayl": 42.6, "Debye_temperature_from_the_elastic_constants_in_K": 832, "least_lattice_thermal_conductivity_at_300_K_by_Cahill's_model_in_W/(m_K)": 1.53, "lattice_thermal_conductivity_at_300_K_by_Slack's_formula_in_W/(m_K)": null}, "structure": {"cell": {"a": 3.062, "c": 17.651}, "sites": [["Ti", "2a", 0, 0, 0], ["Ti", "4f", "1/3", "2/3", 0.135], ["Si", "2b", 0, 0, 0.25], ["C", "4f", "1/3", "2/3", 0.5723]], "relaxed_in": "MS2", "starting_structure": "a measured one from the Crystallography Open Database"}, "notes_on_the_results": {"notes": ["Sound, from the elastic constants by VASP's MS2: in a polycrystal 9.40 km/s lengthwise and 5.79 in shear, from a bulk modulus of 197 GPa, a shear modulus of 152 GPa and a density of 4.54 g/cm³. Its acoustic impedance is 42.6 MRayl.", "The three waves' speeds in km/s are 9.28, 6.00 and 5.75 along a; 9.18, 6.00 and 6.00 along c. Over all directions they range from 5.55 to 9.52.", "Debye temperature: 832 K, from a mean speed of 6.39 km/s, which is over the single crystal's directions and weights the slowest waves most.", "Cahill's model gives 1.53 W/(m K) at 300 K for the conductivity that its lattice would have as a glass, which is roughly the least that it could have.", "In MS2 it is a metal, whose electrons carry and scatter heat, so Slack's estimate is left out."]}, "run_times": {"this_calculation": ["The learned potential PET-OMat, finite-difference Hessian to precondition DFT's relaxation, 4 runs (12 atoms): 9 to 10 s each on 4 vCPUs (AMD EPYC), summing to 38 s.", "VASP, MS2 relaxation in a fixed cell for the elastic constants, 2 runs (12 atoms, 1,444 k-points, 3 steps): 11 min each on 16 vCPUs (AMD EPYC).", "VASP, MS2 relaxation in a fixed cell for the elastic constants, 2 runs (12 atoms, 1,444 k-points): 34 min (3 steps) and 41 min (4 steps) on 32 vCPUs (AMD EPYC).", "Together these used 46 vCPU-hours."]}}